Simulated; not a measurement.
{"material": "amorphous Hf₀.₈B₀.₂O₁.₁₆N₀.₅ on GaN", "family": "amorphous insulators on GaN and silicon carbide", "design": {"channel": "GaN", "host": "Hf", "guest": "B", "share": 0.2, "nitrogen": 0.3}, "what": "one periodic stack of amorphous Hf₀.₈B₀.₂O₁.₁₆N₀.₅ and GaN(0001), with two interfaces", "formula": "Ga120Hf36B9H18N145O57", "method": "Quenched from the melt with the learned potential PET-MAD, and partly relaxed in r²SCAN with the channel's inner planes held. The barriers use this stack's line-up, HSE06 edges for the channel, and dielectric-dependent PBE0 edges for the vibrating glass. The channel is two mirrored halves, whose backs are capped with hydrogen and face each other across a gap.", "check_against_measurements": {"summary": "Barriers for holes were compared with 18 photoemission values from three groups, mostly of simple oxides on GaN. A change of insulator within one group's values was 0.63 eV off, against 1.03 eV for predicting no change, but among the metal oxides alone it was hardly better than predicting no change. Barriers for electrons failed the same check (1.6 eV off, no better than no change), and oxynitrides, the interface's own dipole and the other properties are unchecked.", "properties": {"barrier for holes": {"bar": "missed, with an error in a change of 0.63 eV, where 0.5 was allowed and predicting no change gives 1.03", "least_change_taken_as_resolved": "0.65 eV"}}, "failed": {"barrier for electrons": "an error in a change of 1.63 eV, against a bar of 0.50 and 1.60 for predicting no change"}}, "known_limit": "Against 12 measured cases on GaN and SiC, ten of this method's conduction edges were within about 0.8 eV, as often high as low. MgO's was about 3 eV too low, and that of an oxide of Al and Ti 1.5 eV too high. So a change in the barrier for electrons between insulators was no better than predicting none.", "caveats": ["By our own rule, a cell is partly crystallised if its cations' strongest Bragg peak is over half a perfect crystal's. Glassy ones have 0.15 to 0.4 of it, and some lie between.", "The hybrid's gaps of these glasses can miss those of real films by about 2 eV either way. Silica's is 9.9 eV against a measured 8.9 (Afanas'ev and Stesmans, 2000), and MgO's barriers on GaN are 2.3 eV for holes and 0.1 for electrons, against a measured 1.2 and 2.8 (Supardan and colleagues, 2019)."], "against_photoemission": "This very pair wasn't compared. In the check's HfO₂ on GaN, the barrier for holes is 0.31 eV above the median of 2 series of measurements (whose values span 1.3 eV). Nitrogen moves the valence edge, and this design may miss by another amount.", "quench_ps": 13.8, "partly_crystallised": false, "strongest_bragg_peak_of_the_cations": 0.209, "barriers_ev": {"electrons": 1.996, "holes": -0.593}, "r2scan_gap_at_one_k_point_ev": 1.083, "largest_force_left_ev_angstrom": 0.064, "structure_from_learned_potential": {"lattice_angstrom": [[9.567, 5.524, 0.0], [-9.567, 5.524, 0.0], [0.0, 0.0, 46.343]], "sites_fractional": [["Ga", 0.9941, 0.4972, 0.6078], ["Ga", 0.1644, 0.8321, 0.6054], ["Ga", 0.0016, 0.0047, 0.6033], ["Ga", 0.1634, 0.337, 0.6021], ["Ga", 0.3299, 0.6758, 0.6054], ["Ga", 0.3251, 0.1723, 0.6084], ["Ga", 0.4978, 0.5033, 0.599], ["Ga", 0.6656, 0.8378, 0.6053], ["Ga", 0.4987, 0.0043, 0.6047], ["Ga", 0.6678, 0.333, 0.607], ["Ga", 0.8335, 0.6693, 0.5979], ["Ga", 0.8311, 0.1659, 0.6039], ["N", 0.1575, 0.6623, 0.5914], ["N", 0.3297, 0.0056, 0.5935], ["N", 0.1681, 0.172, 0.59], ["N", 0.3349, 0.5094, 0.5911], ["N", 0.5001, 0.8396, 0.591], ["N", 0.4994, 0.3346, 0.5936], ["N", 0.6663, 0.6687, 0.5904], ["N", 0.8329, 0.9998, 0.5912], ["N", 0.6642, 0.1697, 0.59], ["N", 0.8294, 0.4997, 0.5921], ["N", 0.0001, 0.8341, 0.5905], ["N", 0.994, 0.3353, 0.5911], ["Ga", 0.1648, 0.6654, 0.5496], ["Ga", 0.3332, 0.0011, 0.5502], ["Ga", 0.1679, 0.1673, 0.5486], ["Ga", 0.3323, 0.5017, 0.5483], ["Ga", 0.4999, 0.8345, 0.5492], ["Ga", 0.5, 0.3312, 0.5495], ["Ga", 0.6666, 0.6681, 0.5475], ["Ga", 0.8333, 0.0003, 0.5491], ["Ga", 0.6662, 0.1666, 0.5488], ["Ga", 0.8333, 0.4977, 0.5489], ["Ga", 0.0021, 0.8349, 0.5481], ["Ga", 0.9983, 0.3337, 0.5491], ["N", 0.0, 0.5, 0.5356], ["N", 0.1667, 0.8333, 0.5356], ["N", 0.0, 0.0, 0.5356], ["N", 0.1667, 0.3333, 0.5356], ["N", 0.3333, 0.6667, 0.5356], ["N", 0.3333, 0.1667, 0.5356], ["N", 0.5, 0.5, 0.5356], ["N", 0.6667, 0.8333, 0.5356], ["N", 0.5, 0.0, 0.5356], ["N", 0.6667, 0.3333, 0.5356], ["N", 0.8333, 0.6667, 0.5356], ["N", 0.8333, 0.1667, 0.5356], ["Ga", 0.0, 0.5, 0.4933], ["Ga", 0.1667, 0.8333, 0.4933], ["Ga", 0.0, 0.0, 0.4933], ["Ga", 0.1667, 0.3333, 0.4933], ["Ga", 0.3333, 0.6667, 0.4933], ["Ga", 0.3333, 0.1667, 0.4933], ["Ga", 0.5, 0.5, 0.4933], ["Ga", 0.6667, 0.8333, 0.4933], ["Ga", 0.5, 0.0, 0.4933], ["Ga", 0.6667, 0.3333, 0.4933], ["Ga", 0.8333, 0.6667, 0.4933], ["Ga", 0.8333, 0.1667, 0.4933], ["N", 0.1667, 0.6667, 0.4795], ["N", 0.3333, 1.0, 0.4795], ["N", 0.1667, 0.1667, 0.4795], ["N", 0.3333, 0.5, 0.4795], ["N", 0.5, 0.8333, 0.4795], ["N", 0.5, 0.3333, 0.4795], ["N", 0.6667, 0.6667, 0.4795], ["N", 0.8333, 1.0, 0.4795], ["N", 0.6667, 0.1667, 0.4795], ["N", 0.8333, 0.5, 0.4795], ["N", 0.0, 0.8333, 0.4795], ["N", 1.0, 0.3333, 0.4795], ["Ga", 0.1667, 0.6667, 0.4373], ["Ga", 0.3333, 1.0, 0.4373], ["Ga", 0.1667, 0.1667, 0.4373], ["Ga", 0.3333, 0.5, 0.4373], ["Ga", 0.5, 0.8333, 0.4373], ["Ga", 0.5, 0.3333, 0.4373], ["Ga", 0.6667, 0.6667, 0.4373], ["Ga", 0.8333, 1.0, 0.4373], ["Ga", 0.6667, 0.1667, 0.4373], ["Ga", 0.8333, 0.5, 0.4373], ["Ga", 0.0, 0.8333, 0.4373], ["Ga", 1.0, 0.3333, 0.4373], ["N", 0.0, 0.5, 0.4235], ["N", 0.1667, 0.8333, 0.4235], ["N", 0.0, 0.0, 0.4235], ["N", 0.1667, 0.3333, 0.4235], ["N", 0.3333, 0.6667, 0.4235], ["N", 0.3333, 0.1667, 0.4235], ["N", 0.5, 0.5, 0.4235], ["N", 0.6667, 0.8333, 0.4235], ["N", 0.5, 0.0, 0.4235], ["N", 0.6667, 0.3333, 0.4235], ["N", 0.8333, 0.6667, 0.4235], ["N", 0.8333, 0.1667, 0.4235], ["Ga", 0.0, 0.5, 0.3813], ["Ga", 0.1667, 0.8333, 0.3813], ["Ga", 0.0, 0.0, 0.3813], ["Ga", 0.1667, 0.3333, 0.3813], ["Ga", 0.3333, 0.6667, 0.3813], ["Ga", 0.3333, 0.1667, 0.3813], ["Ga", 0.5, 0.5, 0.3813], ["Ga", 0.6667, 0.8333, 0.3813], ["Ga", 0.5, 0.0, 0.3813], ["Ga", 0.6667, 0.3333, 0.3813], ["Ga", 0.8333, 0.6667, 0.3813], ["Ga", 0.8333, 0.1667, 0.3813], ["N", 0.1667, 0.6667, 0.3674], ["N", 0.3333, 1.0, 0.3674], ["N", 0.1667, 0.1667, 0.3674], ["N", 0.3333, 0.5, 0.3674], ["N", 0.5, 0.8333, 0.3674], ["N", 0.5, 0.3333, 0.3674], ["N", 0.6667, 0.6667, 0.3674], ["N", 0.8333, 1.0, 0.3674], ["N", 0.6667, 0.1667, 0.3674], ["N", 0.8333, 0.5, 0.3674], ["N", 0.0, 0.8333, 0.3674], ["N", 1.0, 0.3333, 0.3674], ["H", 0.3333, 1.0, 0.3454], ["H", 0.1667, 0.1667, 0.3454], ["H", 0.3333, 0.5, 0.3454], ["H", 0.5, 0.8333, 0.3454], ["H", 0.6667, 0.6667, 0.3454], ["H", 0.6667, 0.1667, 0.3454], ["H", 0.8333, 0.5, 0.3454], ["H", 0.0, 0.8333, 0.3454], ["H", 1.0, 0.3333, 0.3454], ["Ga", 0.9963, 0.498, 0.9979], ["Ga", 0.1617, 0.8332, 0.9987], ["Ga", 1.0, 0.0047, 0.9987], ["Ga", 0.1643, 0.3368, 0.0013], ["Ga", 0.3349, 0.6672, 0.0017], ["Ga", 0.3326, 0.1708, 0.999], ["Ga", 0.4978, 0.4979, 0.0045], ["Ga", 0.6723, 0.8389, 0.0032], ["Ga", 0.4973, 0.998, 0.9995], ["Ga", 0.6613, 0.3304, 0.9975], ["Ga", 0.8371, 0.6718, 0.0004], ["Ga", 0.8304, 0.1667, 0.9989], ["N", 0.1627, 0.6654, 0.012], ["N", 0.3284, 0.9997, 0.0124], ["N", 0.1664, 0.1702, 0.0133], ["N", 0.3283, 0.4998, 0.0155], ["N", 0.5018, 0.8358, 0.0147], ["N", 0.4992, 0.3295, 0.015], ["N", 0.6703, 0.6694, 0.0149], ["N", 0.837, 0.0058, 0.0145], ["N", 0.6651, 0.1665, 0.0133], ["N", 0.8304, 0.498, 0.0116], ["N", 0.0022, 0.8405, 0.0138], ["N", 0.9971, 0.3359, 0.0139], ["Ga", 0.1653, 0.6662, 0.0554], ["Ga", 0.3325, 0.0001, 0.0553], ["Ga", 0.1669, 0.1669, 0.0558], ["Ga", 0.332, 0.4997, 0.0571], ["Ga", 0.5004, 0.8344, 0.0566], ["Ga", 0.5002, 0.3314, 0.0565], ["Ga", 0.6681, 0.6674, 0.0568], ["Ga", 0.835, 0.0019, 0.0563], ["Ga", 0.6668, 0.1669, 0.0554], ["Ga", 0.8325, 0.4987, 0.0551], ["Ga", 0.0008, 0.835, 0.0559], ["Ga", 0.9992, 0.3337, 0.0559], ["N", 0.0, 0.5, 0.0699], ["N", 0.1667, 0.8333, 0.0699], ["N", 0.0, 0.0, 0.0699], ["N", 0.1667, 0.3333, 0.0699], ["N", 0.3333, 0.6667, 0.0699], ["N", 0.3333, 0.1667, 0.0699], ["N", 0.5, 0.5, 0.0699], ["N", 0.6667, 0.8333, 0.0699], ["N", 0.5, 0.0, 0.0699], ["N", 0.6667, 0.3333, 0.0699], ["N", 0.8333, 0.6667, 0.0699], ["N", 0.8333, 0.1667, 0.0699], ["Ga", 0.0, 0.5, 0.1121], ["Ga", 0.1667, 0.8333, 0.1121], ["Ga", 0.0, 0.0, 0.1121], ["Ga", 0.1667, 0.3333, 0.1121], ["Ga", 0.3333, 0.6667, 0.1121], ["Ga", 0.3333, 0.1667, 0.1121], ["Ga", 0.5, 0.5, 0.1121], ["Ga", 0.6667, 0.8333, 0.1121], ["Ga", 0.5, 0.0, 0.1121], ["Ga", 0.6667, 0.3333, 0.1121], ["Ga", 0.8333, 0.6667, 0.1121], ["Ga", 0.8333, 0.1667, 0.1121], ["N", 0.1667, 0.6667, 0.1259], ["N", 0.3333, 1.0, 0.1259], ["N", 0.1667, 0.1667, 0.1259], ["N", 0.3333, 0.5, 0.1259], ["N", 0.5, 0.8333, 0.1259], ["N", 0.5, 0.3333, 0.1259], ["N", 0.6667, 0.6667, 0.1259], ["N", 0.8333, 1.0, 0.1259], ["N", 0.6667, 0.1667, 0.1259], ["N", 0.8333, 0.5, 0.1259], ["N", 0.0, 0.8333, 0.1259], ["N", 1.0, 0.3333, 0.1259], ["Ga", 0.1667, 0.6667, 0.1681], ["Ga", 0.3333, 1.0, 0.1681], ["Ga", 0.1667, 0.1667, 0.1681], ["Ga", 0.3333, 0.5, 0.1681], ["Ga", 0.5, 0.8333, 0.1681], ["Ga", 0.5, 0.3333, 0.1681], ["Ga", 0.6667, 0.6667, 0.1681], ["Ga", 0.8333, 1.0, 0.1681], ["Ga", 0.6667, 0.1667, 0.1681], ["Ga", 0.8333, 0.5, 0.1681], ["Ga", 0.0, 0.8333, 0.1681], ["Ga", 1.0, 0.3333, 0.1681], ["N", 0.0, 0.5, 0.1819], ["N", 0.1667, 0.8333, 0.1819], ["N", 0.0, 0.0, 0.1819], ["N", 0.1667, 0.3333, 0.1819], ["N", 0.3333, 0.6667, 0.1819], ["N", 0.3333, 0.1667, 0.1819], ["N", 0.5, 0.5, 0.1819], ["N", 0.6667, 0.8333, 0.1819], ["N", 0.5, 0.0, 0.1819], ["N", 0.6667, 0.3333, 0.1819], ["N", 0.8333, 0.6667, 0.1819], ["N", 0.8333, 0.1667, 0.1819], ["Ga", 0.0, 0.5, 0.2242], ["Ga", 0.1667, 0.8333, 0.2242], ["Ga", 0.0, 0.0, 0.2242], ["Ga", 0.1667, 0.3333, 0.2242], ["Ga", 0.3333, 0.6667, 0.2242], ["Ga", 0.3333, 0.1667, 0.2242], ["Ga", 0.5, 0.5, 0.2242], ["Ga", 0.6667, 0.8333, 0.2242], ["Ga", 0.5, 0.0, 0.2242], ["Ga", 0.6667, 0.3333, 0.2242], ["Ga", 0.8333, 0.6667, 0.2242], ["Ga", 0.8333, 0.1667, 0.2242], ["N", 0.1667, 0.6667, 0.238], ["N", 0.3333, 1.0, 0.238], ["N", 0.1667, 0.1667, 0.238], ["N", 0.3333, 0.5, 0.238], ["N", 0.5, 0.8333, 0.238], ["N", 0.5, 0.3333, 0.238], ["N", 0.6667, 0.6667, 0.238], ["N", 0.8333, 1.0, 0.238], ["N", 0.6667, 0.1667, 0.238], ["N", 0.8333, 0.5, 0.238], ["N", 0.0, 0.8333, 0.238], ["N", 1.0, 0.3333, 0.238], ["H", 0.3333, 1.0, 0.26], ["H", 0.1667, 0.1667, 0.26], ["H", 0.3333, 0.5, 0.26], ["H", 0.5, 0.8333, 0.26], ["H", 0.6667, 0.6667, 0.26], ["H", 0.6667, 0.1667, 0.26], ["H", 0.8333, 0.5, 0.26], ["H", 0.0, 0.8333, 0.26], ["H", 1.0, 0.3333, 0.26], ["Hf", 0.7777, 0.6549, 0.8957], ["N", 0.6937, 0.8996, 0.848], ["O", 0.1347, 0.8928, 0.8572], ["N", 0.4722, 0.6152, 0.7496], ["O", 0.9858, 0.4473, 0.9547], ["N", 0.0863, 0.5521, 0.8587], ["Hf", 0.9088, 0.2802, 0.7895], ["Hf", 0.68, 0.3142, 0.7266], ["N", 0.8602, 0.1864, 0.9578], ["Hf", 0.6937, 0.7144, 0.8276], ["Hf", 0.4789, 0.1902, 0.6752], ["O", 0.6042, 0.2934, 0.7692], ["O", 0.6472, 0.3524, 0.8239], ["Hf", 0.8774, 0.7034, 0.7232], ["O", 0.5163, 0.2684, 0.8905], ["N", 0.4228, 0.5172, 0.6782], ["N", 0.5128, 0.8357, 0.704], ["Hf", 0.219, 0.9382, 0.816], ["Hf", 0.6116, 0.8113, 0.7379], ["O", 0.1199, 0.3297, 0.9593], ["Hf", 0.493, 0.3735, 0.9362], ["N", 0.3248, 0.7123, 0.6445], ["Hf", 0.3344, 0.8153, 0.9334], ["Hf", 0.0037, 0.9661, 0.8816], ["Hf", 0.1316, 0.6336, 0.7702], ["Hf", 0.4192, 0.5027, 0.8779], ["O", 0.6383, 0.1224, 0.8582], ["Hf", 0.9339, 0.9785, 0.7745], ["O", 0.1879, 0.0583, 0.904], ["O", 0.8421, 0.8576, 0.9091], ["O", 0.9629, 0.7901, 0.687], ["B", 0.6772, 0.1653, 0.6463], ["N", 0.0384, 0.2049, 0.777], ["O", 0.0056, 0.0293, 0.9586], ["O", 0.8695, 0.7789, 0.8593], ["B", 0.8072, 0.1164, 0.7403], ["O", 0.7603, 0.1142, 0.8096], ["Hf", 0.4118, 0.5267, 0.7876], ["O", 0.1147, 0.1365, 0.6978], ["O", 0.5345, 0.0614, 0.6447], ["O", 0.1123, 0.4712, 0.7423], ["O", 0.6012, 0.5648, 0.8575], ["O", 0.2971, 0.3544, 0.7267], ["O", 0.2813, 0.3897, 0.8474], ["O", 0.166, 0.8148, 0.6451], ["O", 0.2299, 0.5473, 0.7947], ["O", 0.371, 0.6894, 0.9626], ["Hf", 0.5386, 0.6763, 0.9449], ["Hf", 0.1498, 0.2378, 0.8193], ["B", 0.0038, 0.4037, 0.854], ["O", 0.7462, 0.8568, 0.7909], ["Hf", 0.8245, 0.0138, 0.9337], ["O", 0.8828, 0.6935, 0.9619], ["Hf", 0.0495, 0.5213, 0.7032], ["O", 0.2076, 0.7204, 0.6879], ["B", 0.9844, 0.3195, 0.9566], ["O", 0.0928, 0.366, 0.6937], ["O", 0.163, 0.3469, 0.6401], ["O", 0.7313, 0.036, 0.8979], ["O", 0.3634, 0.1198, 0.8377], ["N", 0.5382, 0.3446, 0.7026], ["O", 0.3199, 0.3495, 0.9106], ["N", 0.6137, 0.2888, 0.956], ["O", 0.6976, 0.8486, 0.9624], ["Hf", 0.5381, 0.8985, 0.8791], ["N", 0.3876, 0.9376, 0.8965], ["N", 0.6917, 0.3067, 0.6491], ["Hf", 0.8278, 0.1189, 0.8551], ["O", 0.3984, 0.669, 0.8705], ["N", 0.8327, 0.5212, 0.8739], ["O", 0.0427, 0.0031, 0.6403], ["O", 0.1394, 0.8011, 0.9572], ["B", 0.5516, 0.1482, 0.955], ["O", 0.9678, 0.8552, 0.7504], ["Hf", 0.1034, 0.2819, 0.7327], ["N", 0.2932, 0.8315, 0.7519], ["Hf", 0.9869, 0.6761, 0.8458], ["N", 0.5816, 0.5674, 0.913], ["N", 0.4878, 0.6927, 0.815], ["O", 0.5046, 0.7989, 0.9172], ["Hf", 0.3477, 0.0758, 0.8811], ["N", 0.839, 0.4282, 0.6942], ["O", 0.3349, 0.2107, 0.6491], ["B", 0.2305, 0.7477, 0.6575], ["O", 0.8592, 0.6634, 0.813], ["N", 0.9716, 0.6927, 0.9156], ["O", 0.5337, 0.9316, 0.7687], ["O", 0.6073, 0.5505, 0.796], ["O", 0.3006, 0.0068, 0.6878], ["N", 0.3338, 0.3087, 0.7947], ["Hf", 0.5029, 0.5011, 0.7166], ["N", 0.8206, 0.0036, 0.7386], ["Hf", 0.0029, 0.5318, 0.9059], ["Hf", 0.7494, 0.4929, 0.7876], ["O", 0.0046, 0.086, 0.8491], ["O", 0.6902, 0.7042, 0.7145], ["O", 0.9532, 0.4851, 0.6476], ["O", 0.7823, 0.14, 0.6425], ["Hf", 0.1604, 0.1911, 0.9348], ["O", 0.9271, 0.4744, 0.7862], ["O", 0.5452, 0.1101, 0.71], ["O", 0.9982, 0.1284, 0.9063], ["Hf", 0.3746, 0.9004, 0.7117], ["N", 0.4875, 0.4962, 0.9654], ["O", 0.1968, 0.6376, 0.9146], ["O", 0.3189, 0.199, 0.9584], ["O", 0.3902, 0.026, 0.7868], ["N", 0.146, 0.7315, 0.811], ["N", 0.8193, 0.2403, 0.7444], ["Hf", 0.1077, 0.9743, 0.676], ["O", 0.1007, 0.0149, 0.8025], ["O", 0.6421, 0.7896, 0.6425], ["N", 0.4832, 0.0096, 0.9581], ["O", 0.0199, 0.6379, 0.7343], ["O", 0.4155, 0.875, 0.8355], ["N", 0.0026, 0.3152, 0.831], ["B", 0.9998, 0.7343, 0.9457], ["Hf", 0.2424, 0.3259, 0.6742], ["Hf", 0.2861, 0.6604, 0.8334], ["O", 0.8967, 0.3252, 0.8757], ["Hf", 0.6824, 0.3202, 0.8649], ["O", 0.7411, 0.5201, 0.7445], ["Hf", 0.4849, 0.7176, 0.6684], ["B", 0.4068, 0.9291, 0.7692], ["Hf", 0.5886, 0.9083, 0.8122], ["Hf", 0.4625, 0.2362, 0.801], ["B", 0.8299, 0.4111, 0.6635]]}, "structure_after_r2scan": {"lattice_angstrom": [[9.567, 5.524, 0.0], [-9.567, 5.524, 0.0], [0.0, 0.0, 46.343]], "sites_fractional": [["Ga", 0.9961, 0.4963, 0.6082], ["Ga", 0.1661, 0.8301, 0.6064], ["Ga", 0.0037, 0.0027, 0.6045], ["Ga", 0.1652, 0.3353, 0.6029], ["Ga", 0.3316, 0.6738, 0.606], ["Ga", 0.3259, 0.169, 0.6095], ["Ga", 0.4985, 0.5019, 0.6009], ["Ga", 0.667, 0.836, 0.6057], ["Ga", 0.5008, 0.0029, 0.6051], ["Ga", 0.6691, 0.331, 0.6081], ["Ga", 0.8343, 0.6678, 0.5986], ["Ga", 0.8334, 0.1643, 0.6043], ["N", 0.1593, 0.6615, 0.5916], ["N", 0.3313, 0.0035, 0.5937], ["N", 0.1697, 0.17, 0.5904], ["N", 0.3361, 0.5078, 0.5912], ["N", 0.5018, 0.8383, 0.5911], ["N", 0.5005, 0.3332, 0.5941], ["N", 0.6669, 0.6665, 0.5905], ["N", 0.8352, 0.9983, 0.5914], ["N", 0.6664, 0.1689, 0.5902], ["N", 0.8302, 0.4981, 0.5923], ["N", 0.0018, 0.832, 0.5909], ["N", 0.9961, 0.3341, 0.5913], ["Ga", 0.1651, 0.6654, 0.5499], ["Ga", 0.3333, 0.001, 0.5506], ["Ga", 0.168, 0.1671, 0.5492], ["Ga", 0.3328, 0.5017, 0.5489], ["Ga", 0.5001, 0.8345, 0.5496], ["Ga", 0.5, 0.3312, 0.5502], ["Ga", 0.6663, 0.6676, 0.548], ["Ga", 0.8336, 0.0001, 0.5495], ["Ga", 0.6664, 0.1666, 0.5492], ["Ga", 0.8331, 0.4975, 0.5494], ["Ga", 0.0023, 0.8347, 0.5487], ["Ga", 0.9988, 0.3337, 0.5495], ["N", 0.0, 0.5, 0.5356], ["N", 0.1667, 0.8333, 0.5356], ["N", 0.0, 0.0, 0.5356], ["N", 0.1667, 0.3333, 0.5356], ["N", 0.3333, 0.6667, 0.5356], ["N", 0.3333, 0.1667, 0.5356], ["N", 0.5, 0.5, 0.5356], ["N", 0.6667, 0.8333, 0.5356], ["N", 0.5, 0.0, 0.5356], ["N", 0.6667, 0.3333, 0.5356], ["N", 0.8333, 0.6667, 0.5356], ["N", 0.8333, 0.1667, 0.5356], ["Ga", 0.0, 0.5, 0.4933], ["Ga", 0.1667, 0.8333, 0.4933], ["Ga", 0.0, 0.0, 0.4933], ["Ga", 0.1667, 0.3333, 0.4933], ["Ga", 0.3333, 0.6667, 0.4933], ["Ga", 0.3333, 0.1667, 0.4933], ["Ga", 0.5, 0.5, 0.4933], ["Ga", 0.6667, 0.8333, 0.4933], ["Ga", 0.5, 0.0, 0.4933], ["Ga", 0.6667, 0.3333, 0.4933], ["Ga", 0.8333, 0.6667, 0.4933], ["Ga", 0.8333, 0.1667, 0.4933], ["N", 0.1667, 0.6667, 0.4795], ["N", 0.3333, 1.0, 0.4795], ["N", 0.1667, 0.1667, 0.4795], ["N", 0.3333, 0.5, 0.4795], ["N", 0.5, 0.8333, 0.4795], ["N", 0.5, 0.3333, 0.4795], ["N", 0.6667, 0.6667, 0.4795], ["N", 0.8333, 1.0, 0.4795], ["N", 0.6667, 0.1667, 0.4795], ["N", 0.8333, 0.5, 0.4795], ["N", 0.0, 0.8333, 0.4795], ["N", 1.0, 0.3333, 0.4795], ["Ga", 0.1667, 0.6667, 0.4373], ["Ga", 0.3333, 1.0, 0.4373], ["Ga", 0.1667, 0.1667, 0.4373], ["Ga", 0.3333, 0.5, 0.4373], ["Ga", 0.5, 0.8333, 0.4373], ["Ga", 0.5, 0.3333, 0.4373], ["Ga", 0.6667, 0.6667, 0.4373], ["Ga", 0.8333, 1.0, 0.4373], ["Ga", 0.6667, 0.1667, 0.4373], ["Ga", 0.8333, 0.5, 0.4373], ["Ga", 0.0, 0.8333, 0.4373], ["Ga", 1.0, 0.3333, 0.4373], ["N", 0.0, 0.5, 0.4235], ["N", 0.1667, 0.8333, 0.4235], ["N", 0.0, 0.0, 0.4235], ["N", 0.1667, 0.3333, 0.4235], ["N", 0.3333, 0.6667, 0.4235], ["N", 0.3333, 0.1667, 0.4235], ["N", 0.5, 0.5, 0.4235], ["N", 0.6667, 0.8333, 0.4235], ["N", 0.5, 0.0, 0.4235], ["N", 0.6667, 0.3333, 0.4235], ["N", 0.8333, 0.6667, 0.4235], ["N", 0.8333, 0.1667, 0.4235], ["Ga", 0.0, 0.5, 0.3813], ["Ga", 0.1667, 0.8333, 0.3813], ["Ga", 0.0, 0.0, 0.3813], ["Ga", 0.1667, 0.3333, 0.3813], ["Ga", 0.3333, 0.6667, 0.3813], ["Ga", 0.3333, 0.1667, 0.3813], ["Ga", 0.5, 0.5, 0.3813], ["Ga", 0.6667, 0.8333, 0.3813], ["Ga", 0.5, 0.0, 0.3813], ["Ga", 0.6667, 0.3333, 0.3813], ["Ga", 0.8333, 0.6667, 0.3813], ["Ga", 0.8333, 0.1667, 0.3813], ["N", 0.1667, 0.6667, 0.3674], ["N", 0.3333, 1.0, 0.3674], ["N", 0.1667, 0.1667, 0.3674], ["N", 0.3333, 0.5, 0.3674], ["N", 0.5, 0.8333, 0.3674], ["N", 0.5, 0.3333, 0.3674], ["N", 0.6667, 0.6667, 0.3674], ["N", 0.8333, 1.0, 0.3674], ["N", 0.6667, 0.1667, 0.3674], ["N", 0.8333, 0.5, 0.3674], ["N", 0.0, 0.8333, 0.3674], ["N", 1.0, 0.3333, 0.3674], ["H", 0.3333, 1.0, 0.3454], ["H", 0.1667, 0.1667, 0.3454], ["H", 0.3333, 0.5, 0.3454], ["H", 0.5, 0.8333, 0.3454], ["H", 0.6667, 0.6667, 0.3454], ["H", 0.6667, 0.1667, 0.3454], ["H", 0.8333, 0.5, 0.3454], ["H", 0.0, 0.8333, 0.3454], ["H", 1.0, 0.3333, 0.3454], ["Ga", 0.9976, 0.4947, 0.9975], ["Ga", 0.1628, 0.831, 0.9986], ["Ga", 0.0014, 0.0025, 0.9988], ["Ga", 0.1661, 0.3346, 0.0009], ["Ga", 0.3363, 0.6652, 0.0016], ["Ga", 0.3339, 0.1685, 0.9992], ["Ga", 0.4986, 0.4953, 0.0043], ["Ga", 0.673, 0.836, 0.0032], ["Ga", 0.4986, 0.9965, 0.9999], ["Ga", 0.6627, 0.3279, 0.998], ["Ga", 0.8386, 0.6693, 0.0003], ["Ga", 0.8316, 0.1639, 0.999], ["N", 0.1641, 0.6635, 0.0122], ["N", 0.3292, 0.9976, 0.0127], ["N", 0.1678, 0.1687, 0.0135], ["N", 0.3294, 0.4978, 0.0156], ["N", 0.5031, 0.8342, 0.0149], ["N", 0.5004, 0.3273, 0.0153], ["N", 0.6716, 0.667, 0.015], ["N", 0.8379, 0.003, 0.0146], ["N", 0.6667, 0.1645, 0.0137], ["N", 0.8321, 0.4958, 0.0119], ["N", 0.0033, 0.8382, 0.014], ["N", 0.9988, 0.3334, 0.0141], ["Ga", 0.1653, 0.6658, 0.0552], ["Ga", 0.3324, 0.9998, 0.0552], ["Ga", 0.1669, 0.1668, 0.0556], ["Ga", 0.3319, 0.4994, 0.0569], ["Ga", 0.5006, 0.8343, 0.0565], ["Ga", 0.5002, 0.3312, 0.0564], ["Ga", 0.6683, 0.6671, 0.0566], ["Ga", 0.835, 0.0016, 0.0562], ["Ga", 0.667, 0.1667, 0.0554], ["Ga", 0.8328, 0.4985, 0.0549], ["Ga", 0.0009, 0.8348, 0.0557], ["Ga", 0.9996, 0.3336, 0.0558], ["N", 0.0, 0.5, 0.0699], ["N", 0.1667, 0.8333, 0.0699], ["N", 0.0, 0.0, 0.0699], ["N", 0.1667, 0.3333, 0.0699], ["N", 0.3333, 0.6667, 0.0699], ["N", 0.3333, 0.1667, 0.0699], ["N", 0.5, 0.5, 0.0699], ["N", 0.6667, 0.8333, 0.0699], ["N", 0.5, 0.0, 0.0699], ["N", 0.6667, 0.3333, 0.0699], ["N", 0.8333, 0.6667, 0.0699], ["N", 0.8333, 0.1667, 0.0699], ["Ga", 0.0, 0.5, 0.1121], ["Ga", 0.1667, 0.8333, 0.1121], ["Ga", 0.0, 0.0, 0.1121], ["Ga", 0.1667, 0.3333, 0.1121], ["Ga", 0.3333, 0.6667, 0.1121], ["Ga", 0.3333, 0.1667, 0.1121], ["Ga", 0.5, 0.5, 0.1121], ["Ga", 0.6667, 0.8333, 0.1121], ["Ga", 0.5, 0.0, 0.1121], ["Ga", 0.6667, 0.3333, 0.1121], ["Ga", 0.8333, 0.6667, 0.1121], ["Ga", 0.8333, 0.1667, 0.1121], ["N", 0.1667, 0.6667, 0.1259], ["N", 0.3333, 1.0, 0.1259], ["N", 0.1667, 0.1667, 0.1259], ["N", 0.3333, 0.5, 0.1259], ["N", 0.5, 0.8333, 0.1259], ["N", 0.5, 0.3333, 0.1259], ["N", 0.6667, 0.6667, 0.1259], ["N", 0.8333, 1.0, 0.1259], ["N", 0.6667, 0.1667, 0.1259], ["N", 0.8333, 0.5, 0.1259], ["N", 0.0, 0.8333, 0.1259], ["N", 1.0, 0.3333, 0.1259], ["Ga", 0.1667, 0.6667, 0.1681], ["Ga", 0.3333, 1.0, 0.1681], ["Ga", 0.1667, 0.1667, 0.1681], ["Ga", 0.3333, 0.5, 0.1681], ["Ga", 0.5, 0.8333, 0.1681], ["Ga", 0.5, 0.3333, 0.1681], ["Ga", 0.6667, 0.6667, 0.1681], ["Ga", 0.8333, 1.0, 0.1681], ["Ga", 0.6667, 0.1667, 0.1681], ["Ga", 0.8333, 0.5, 0.1681], ["Ga", 0.0, 0.8333, 0.1681], ["Ga", 1.0, 0.3333, 0.1681], ["N", 0.0, 0.5, 0.1819], ["N", 0.1667, 0.8333, 0.1819], ["N", 0.0, 0.0, 0.1819], ["N", 0.1667, 0.3333, 0.1819], ["N", 0.3333, 0.6667, 0.1819], ["N", 0.3333, 0.1667, 0.1819], ["N", 0.5, 0.5, 0.1819], ["N", 0.6667, 0.8333, 0.1819], ["N", 0.5, 0.0, 0.1819], ["N", 0.6667, 0.3333, 0.1819], ["N", 0.8333, 0.6667, 0.1819], ["N", 0.8333, 0.1667, 0.1819], ["Ga", 0.0, 0.5, 0.2242], ["Ga", 0.1667, 0.8333, 0.2242], ["Ga", 0.0, 0.0, 0.2242], ["Ga", 0.1667, 0.3333, 0.2242], ["Ga", 0.3333, 0.6667, 0.2242], ["Ga", 0.3333, 0.1667, 0.2242], ["Ga", 0.5, 0.5, 0.2242], ["Ga", 0.6667, 0.8333, 0.2242], ["Ga", 0.5, 0.0, 0.2242], ["Ga", 0.6667, 0.3333, 0.2242], ["Ga", 0.8333, 0.6667, 0.2242], ["Ga", 0.8333, 0.1667, 0.2242], ["N", 0.1667, 0.6667, 0.238], ["N", 0.3333, 1.0, 0.238], ["N", 0.1667, 0.1667, 0.238], ["N", 0.3333, 0.5, 0.238], ["N", 0.5, 0.8333, 0.238], ["N", 0.5, 0.3333, 0.238], ["N", 0.6667, 0.6667, 0.238], ["N", 0.8333, 1.0, 0.238], ["N", 0.6667, 0.1667, 0.238], ["N", 0.8333, 0.5, 0.238], ["N", 0.0, 0.8333, 0.238], ["N", 1.0, 0.3333, 0.238], ["H", 0.3333, 1.0, 0.26], ["H", 0.1667, 0.1667, 0.26], ["H", 0.3333, 0.5, 0.26], ["H", 0.5, 0.8333, 0.26], ["H", 0.6667, 0.6667, 0.26], ["H", 0.6667, 0.1667, 0.26], ["H", 0.8333, 0.5, 0.26], ["H", 0.0, 0.8333, 0.26], ["H", 1.0, 0.3333, 0.26], ["Hf", 0.7822, 0.644, 0.896], ["N", 0.7055, 0.8907, 0.8484], ["O", 0.1446, 0.8851, 0.8577], ["N", 0.4876, 0.6046, 0.7508], ["O", 0.9881, 0.4385, 0.9562], ["N", 0.0952, 0.5415, 0.8601], ["Hf", 0.9164, 0.2694, 0.7904], ["Hf", 0.6899, 0.3026, 0.7278], ["N", 0.8644, 0.1774, 0.9584], ["Hf", 0.7047, 0.7033, 0.8284], ["Hf", 0.483, 0.1805, 0.6768], ["O", 0.6183, 0.2801, 0.77], ["O", 0.6593, 0.3412, 0.8247], ["Hf", 0.8847, 0.6915, 0.724], ["O", 0.523, 0.2566, 0.8916], ["N", 0.4313, 0.5072, 0.6778], ["N", 0.5148, 0.8194, 0.705], ["Hf", 0.2277, 0.9283, 0.8162], ["Hf", 0.6208, 0.801, 0.7387], ["O", 0.1235, 0.3221, 0.9595], ["Hf", 0.4973, 0.3671, 0.9363], ["N", 0.3291, 0.7052, 0.6452], ["Hf", 0.3391, 0.81, 0.9334], ["Hf", 0.0104, 0.9551, 0.8822], ["Hf", 0.1413, 0.623, 0.7717], ["Hf", 0.4273, 0.4941, 0.8776], ["O", 0.6465, 0.1119, 0.8585], ["Hf", 0.9411, 0.9667, 0.7751], ["O", 0.1939, 0.0474, 0.9052], ["O", 0.8474, 0.8469, 0.9101], ["O", 0.9724, 0.7842, 0.6881], ["B", 0.6818, 0.163, 0.6465], ["N", 0.0486, 0.1967, 0.778], ["O", 0.0108, 0.0229, 0.959], ["O", 0.8794, 0.7688, 0.8602], ["B", 0.8191, 0.1066, 0.7397], ["O", 0.7692, 0.1017, 0.8097], ["Hf", 0.422, 0.5147, 0.7886], ["O", 0.1217, 0.1274, 0.6984], ["O", 0.5392, 0.0583, 0.6446], ["O", 0.1227, 0.4626, 0.743], ["O", 0.6118, 0.5556, 0.8587], ["O", 0.3027, 0.3478, 0.726], ["O", 0.2881, 0.3926, 0.8464], ["O", 0.1732, 0.8119, 0.6458], ["O", 0.2403, 0.537, 0.7953], ["O", 0.378, 0.6861, 0.9631], ["Hf", 0.5439, 0.6715, 0.9446], ["Hf", 0.1581, 0.228, 0.8195], ["B", 0.0109, 0.3936, 0.855], ["O", 0.7537, 0.8424, 0.7912], ["Hf", 0.8283, 0.004, 0.9335], ["O", 0.8882, 0.6865, 0.9623], ["Hf", 0.0586, 0.5144, 0.7045], ["O", 0.2144, 0.7144, 0.6884], ["B", 0.9872, 0.3108, 0.9571], ["O", 0.0982, 0.3576, 0.6941], ["O", 0.1689, 0.3408, 0.6405], ["O", 0.7404, 0.0287, 0.8977], ["O", 0.3743, 0.1096, 0.8381], ["N", 0.5461, 0.3336, 0.7043], ["O", 0.3243, 0.3407, 0.9103], ["N", 0.6181, 0.2855, 0.957], ["O", 0.7029, 0.841, 0.9631], ["Hf", 0.5465, 0.8919, 0.8793], ["N", 0.3925, 0.9279, 0.8965], ["N", 0.6974, 0.3042, 0.6497], ["Hf", 0.8372, 0.11, 0.8551], ["O", 0.4089, 0.6611, 0.8724], ["N", 0.8402, 0.5108, 0.875], ["O", 0.0464, 0.9954, 0.6408], ["O", 0.1445, 0.798, 0.9576], ["B", 0.5572, 0.1446, 0.9553], ["O", 0.9721, 0.8393, 0.7517], ["Hf", 0.1076, 0.2722, 0.7335], ["N", 0.3021, 0.8211, 0.7527], ["Hf", 0.997, 0.6669, 0.8467], ["N", 0.5856, 0.5596, 0.9136], ["N", 0.4982, 0.6795, 0.8165], ["O", 0.5152, 0.8013, 0.9184], ["Hf", 0.352, 0.0648, 0.8812], ["N", 0.8487, 0.422, 0.6946], ["O", 0.3377, 0.1999, 0.6499], ["B", 0.2361, 0.7424, 0.6583], ["O", 0.8685, 0.6529, 0.814], ["N", 0.9766, 0.6814, 0.9162], ["O", 0.5439, 0.9195, 0.7689], ["O", 0.6148, 0.5344, 0.7975], ["O", 0.3054, 0.9993, 0.6895], ["N", 0.343, 0.2946, 0.7959], ["Hf", 0.5108, 0.4915, 0.7168], ["N", 0.8317, 0.9928, 0.7389], ["Hf", 0.0101, 0.5217, 0.9057], ["Hf", 0.7594, 0.4824, 0.7886], ["O", 0.0173, 0.0778, 0.85], ["O", 0.6984, 0.6928, 0.7148], ["O", 0.958, 0.4862, 0.6474], ["O", 0.7869, 0.1371, 0.6427], ["Hf", 0.1659, 0.1826, 0.9345], ["O", 0.9372, 0.4647, 0.7874], ["O", 0.5545, 0.1, 0.7097], ["O", 0.003, 0.1174, 0.9068], ["Hf", 0.3819, 0.8906, 0.7127], ["N", 0.4899, 0.4906, 0.9655], ["O", 0.2021, 0.6288, 0.9165], ["O", 0.3228, 0.1926, 0.9591], ["O", 0.4025, 0.0146, 0.7877], ["N", 0.1561, 0.7209, 0.8124], ["N", 0.8359, 0.233, 0.7439], ["Hf", 0.1146, 0.9669, 0.6766], ["O", 0.106, 0.002, 0.803], ["O", 0.6466, 0.784, 0.6425], ["N", 0.4877, 0.006, 0.9588], ["O", 0.0287, 0.6281, 0.7353], ["O", 0.4256, 0.8613, 0.8362], ["N", 0.0075, 0.3041, 0.8319], ["B", 0.005, 0.727, 0.9458], ["Hf", 0.2459, 0.3181, 0.6752], ["Hf", 0.2947, 0.6452, 0.8346], ["O", 0.9041, 0.3156, 0.877], ["Hf", 0.6903, 0.3092, 0.8658], ["O", 0.7515, 0.5083, 0.7453], ["Hf", 0.4895, 0.7075, 0.669], ["B", 0.4172, 0.9181, 0.7699], ["Hf", 0.597, 0.8948, 0.8127], ["Hf", 0.4744, 0.225, 0.8017], ["B", 0.8365, 0.4083, 0.6641]]}, "definitions": "The barrier for holes is the channel's valence edge less the insulator's, and that for electrons is the insulator's conduction edge less the channel's. By our own rule, the glass's valence edge passes over one filled level for every 20 anions, which in oxides usually puts it 0.2 to 0.7 eV under the highest, and with nitrogen can put it further. Its conduction edge passes over up to as many empty levels that are spread over fewer than ten atoms.", "run_times": ["r²SCAN and HSE06 on the channel's crystal (4 atoms): 11 s on 16 vCPUs (Intel Xeon).", "melt, quench and vibrations of the glass with PET-MAD, 6 runs (106 atoms): 1,782 to 2,114 s each on 4 vCPUs (AMD EPYC).", "r²SCAN relaxation of the glass in the DFT code, 6 runs (106 atoms): 197 to 1,132 s each on 16 vCPUs (AMD EPYC, Intel Xeon).", "levels of the glass in the DFT code, once with HSE06 and twice with dielectric-dependent PBE0, 6 runs (106 atoms): 502 to 942 s each on 16 vCPUs (AMD EPYC, Intel Xeon).", "melt and quench of the insulator on the channel with PET-MAD, 10 runs (295 atoms): 1,401 to 2,539 s each on 16 vCPUs (AMD EPYC).", "r²SCAN relaxation of the stack in the DFT code, 10 runs (385 atoms): 489 to 1,904 s each on 16 vCPUs (AMD EPYC, Intel Xeon)."]}